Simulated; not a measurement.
{"reaction": "[Ca(C₆H₆O₇)(H₂O)₅] ⇌ [Ca(C₆H₅O₇)(H₂O)₅]⁻ + H⁺", "what": "Loss of a proton from Ca(II) with 1 × citrate, at a net charge of 0", "ligand": {"name": "citrate", "as_a_neutral_molecule": "C₆H₈O₇", "SMILES_without_its_movable_protons,_and_with_its_donors_numbered": "[O-:1]C(CC([O-:4])=[O:5])(CC([O-:6])=[O:7])C([O-:2])=[O:3]"}, "about": "An equilibrium in water at 25 °C and infinite dilution, of the sort that decides what wet etches, cleans and polishes dissolve and keep in solution. A complex here has one central atom, and is given in its lowest form found, with whatever number of bound waters that has. Ions and ligands are crossed to fill series, so many of these species would really precipitate, polymerise or react further, or form too slowly to be seen, and none of that is considered.", "series": ["Loss of a proton from M(II) with 1 × citrate, at a net charge of 0", "Loss of a proton from Ca(II) with 1 × L, at a net charge of 0", "Loss of a proton from Ca(II) with n × citrate, at a net charge of +3 − 3n", "Loss of a proton from Ca(II) with 1 × citrate, at a net charge of q"], "method": {"solvent": "There are two models of the water, both inside a continuum. The fuller one gives each solute 12 explicit outer waters, beyond any that are bound to its centre. The other has no outer waters. The continuum has no hydrogen bonds, and hydrates small or highly charged ions too weakly, so without outer waters a reaction that neutralises charge is often too favourable by many powers of ten.", "structures": "The learned potential OrbMol-v2, with a cheap continuum and corrections from DFT, searched the number of bound waters, the donors, the protons' places, the shape and the conformation. The lowest forms were then relaxed in B3LYP-D4 by PySCF, in C-PCM water with SMD's radii, with def2-SVP on H to F, def2-TZVP on heavier atoms (less the main groups' f functions), and diffuse functions on N, chalcogens and halogens. They were ranked by their free energy in ωB97M-V, the main method, less 8 kJ/mol for each bound water, which is our estimate of its gain from outer waters. The lowest was given outer waters, as were any close second and any likely form with one or two more bound waters, which may last only among outer ones. The lowest of those was then taken, by that method and the potential's vibrations, or by DFT's own where those were in doubt. It's used in every method. The model with no outer waters uses the form from which that cluster was begun, which needn't be its own lowest. Except under its clusters, a species is described below as it is with no outer waters.", "outer_waters": "The learned potential searched about 250 arrangements of the outer waters on that form, and B3LYP-D4 relaxed the whole of the likeliest cluster in which the solute keeps its protons and ligands. Its vibrations are from one-sided differences of DFT's forces, less the potential's estimate of their anharmonic error. A solute X has the chemical potential of X(H₂O)₁₂, less that of (H₂O)₁₂ at a twelfth of the liquid's concentration. One minimum so stands for the liquid's many arrangements. Bound waters may come off as it relaxes, which leaves more than 12 outer ones, and those further ones are subtracted at water's own chemical potential. The solute's conformation isn't searched again among the waters, so it may keep an inner hydrogen bond that they would really open. A free ligand, or an ion with only water's ligands, usually has the mean of two or three independent searches. Any CCSD(T) value with outer waters is ωB97M-V's, plus what CCSD(T) changes in the reaction without them, in which each proton is for this counted as H₃O⁺ less H₂O. There is none if a species has another form among the waters.", "free_energies": "All methods share the terms for nuclear motion: a rigid rotor with B3LYP-D4's unscaled harmonic vibrations, from differences of its forces, with Grimme's free-rotor entropy for modes under about 100 cm⁻¹. Small imaginary wavenumbers, which waters' nearly free turns often give, count as real. The terms include the spin's multiplicity and the symmetry number, which for a complex and its clusters is that of its donors on the nearest ideal polyhedron, halved if it's chiral and its ligand isn't. A linear complex has the whole molecule's, if that is larger. Other forms, conformers and orbital degeneracy aren't counted. Solutes are at 1 mol/L, and water is the pure liquid.", "energies": "Final energies are single points by PySCF, in the def2-TZVPD basis with density fitting, in SMD's continuum of water at 25 °C, with SMD18's radii for Br and I and at least 2 Å for each metal. Elements past Kr have def2's scalar-relativistic core potentials, and there is no other relativity, no spin–orbit coupling and no counterpoise correction. The second continuum is C-PCM, with 1.2 times the van der Waals radii (1.32 Å for H, and at least 2.4 Å for metals) and no surface tensions. The values in a vacuum are on the same structures. There most ions with two or more negative charges don't bind their last electrons, which only the basis holds in.", "water": "With outer waters, a water molecule's chemical potential is the step from (H₂O)₁₂ to (H₂O)₁₃, by the means of about 16 searches of each. Without them, it's that of one molecule in the continuum, at 55.34 mol/L.", "protons": "With outer waters, the proton's chemical potential is calculated, as the step from (H₂O)₁₂ to H⁺(H₂O)₁₂. Without them it isn't calculated: its hydration free energy is −1112.5 kJ/mol, which Tissandier and colleagues derived from measurements (as given by Kelly, Cramer and Truhlar, J. Phys. Chem. B 111, 408).", "properties": "Charges, spins and Wiberg's bond orders are of ωB97M-V's orbitals in SMD, in intrinsic atomic orbitals that are built on the free atoms' Hartree–Fock orbitals. The frontier levels are that calculation's too, where the lowest empty one is often a diffuse state, and the dipole is about the centre of mass.", "tests": "Of 464 species that were searched again with twice the starts, 13 came out over 14 kJ/mol lower with outer waters, which is 2.5 powers of ten in a constant, and 13 as much higher. The largest fall was 25 kJ/mol. Of 925 searches of outer waters on ions that had several, 1 ended over 25 kJ/mol above their middle one, or the lower of two. Such a stray is left out, but wouldn't be noticed in a complex with a ligand, which nearly always has only one. In 189 reactions with no outer waters, ωB97M-V/def2-QZVPPD was 2.9 kJ/mol from the main method on average (4.2% of their free energies' mean size). In 189 reactions with no outer waters, ωB97M-V by Psi4 was 0.9 kJ/mol from the main method on average (1.3% of their free energies' mean size).", "runs": "The runs below include those on rival forms, whose warnings needn't apply to the forms that are used."}, "results": [{"model": "with 12 outer waters", "equation": "[Ca(C₆H₆O₇)(H₂O)₅] ⇌ [Ca(C₆H₅O₇)(H₂O)₅]⁻ + H⁺", "known_error": "Against 183 pKa values of complexes and oxoacids that were measured, or follow from measured constants, ωB97M-V's values with 12 outer waters were 1.6 powers of ten off on average (26% of their mean size), with a mean error of −0.3. The other methods' average misses were: PBE0-D3(BJ) 2.2, r²SCAN-D4 2.6, CCSD(T) 2.1 (on 81). Between like-charged cases that differ only in the ion or the ligand, the 1548 changes were off by 55% of their measured mean size, and 90% of the 1221 of a power of ten or more had the right sign. Within one oxidation state, the 563 changes were off by 80% of their measured mean size, and 85% of the 362 of a power of ten or more had the right sign. The check of ωB97M-V, whose marks were 2 powers of ten, 50% and 85%, was missed. For the 50 with this case's charges, the mean error was −1.0, with a standard deviation of 2.2. For the 6 with this ion, the mean error was −1.4, with a standard deviation of 2.6. For the 13 with this ligand, the mean error was −0.9, with a standard deviation of 1.4.", "scatter": "Independent searches of one solute's outer waters scatter by about 6 kJ/mol, which here is a standard deviation of about 1.4 in the value.", "pKa": {"ωB97M-V": 4.5, "PBE0-D3(BJ)": 4.0, "r²SCAN-D4": 3.3}, "agreement": "The 3 methods agree in sign, and span 1.2, or 27% of ωB97M-V's value. They share the structures and the model of the water, whose errors aren't in that spread."}, {"model": "with no outer waters", "equation": "[Ca(C₆H₆O₇)(H₂O)₅] ⇌ [Ca(C₆H₅O₇)(H₂O)₅]⁻ + H⁺", "known_error": "Against 184 pKa values of complexes and oxoacids that were measured, or follow from measured constants, ωB97M-V's values with no outer waters were 3.7 powers of ten off on average (61% of their mean size), with a mean error of −1.6. The other methods' average misses were: PBE0-D3(BJ) 3.7, r²SCAN-D4 3.6, LC-ωPBE-D3(BJ) 3.8, CCSD(T) 4.3 (on 98). Between like-charged cases that differ only in the ion or the ligand, the 1583 changes were off by 91% of their measured mean size, and 87% of the 1256 of a power of ten or more had the right sign. Within one oxidation state, the 564 changes were off by 118% of their measured mean size, and 85% of the 363 of a power of ten or more had the right sign. The check of ωB97M-V, whose marks were 2 powers of ten, 50% and 85%, was missed. For the 51 with this case's charges, the mean error was −1.4, with a standard deviation of 3.9. For the 6 with this ion, the mean error was −0.5, with a standard deviation of 2.7. For the 13 with this ligand, the mean error was −1.4, with a standard deviation of 2.1.", "pKa": {"ωB97M-V": 5.4, "PBE0-D3(BJ)": 8.6, "r²SCAN-D4": 7.2, "LC-ωPBE-D3(BJ)": 8.6}, "agreement": "The 4 methods agree in sign, and span 3.2, or 59% of ωB97M-V's value. They share the structures and the model of the water, whose errors aren't in that spread.", "in_another_continuum": {"ωB97M-V in C-PCM": 6.7}}], "free_energy's_parts_kJ_per_mol": {"ωB97M-V energy in a vacuum": 1345.9, "ωB97M-V SMD solvation": -163.5, "the protons' cited hydration": -1112.5, "B3LYP-D4 nuclear motion, with spin and symmetry": -39.2, "total with no outer waters": 30.7, "ωB97M-V change to the model with outer waters": -5.1, "total with 12 outer waters": 25.5}, "species": [{"species": "[Ca(C₆H₆O₇)(H₂O)₅]", "spin": "singlet", "coordination_number": 8, "shape": "dodecahedral", "bonds_to_the_centre": [{"donor": "carboxyl O (like atom 4) of C₆H₆O₇", "B3LYP-D4_lengths_Å": [2.366], "ωB97M-V_bond_orders": [0.07]}, {"donor": "carboxyl O (like atom 2) of C₆H₆O₇", "B3LYP-D4_lengths_Å": [2.421], "ωB97M-V_bond_orders": [0.06]}, {"donor": "alcohol OH of C₆H₆O₇", "B3LYP-D4_lengths_Å": [2.523], "ωB97M-V_bond_orders": [0.04]}, {"donor": "H₂O", "B3LYP-D4_lengths_Å": [2.424, 2.44, 2.443, 2.478, 2.559], "ωB97M-V_bond_orders": [0.06, 0.06, 0.06, 0.05, 0.04]}], "ωB97M-V_charges_e": {"Ca": 1.75, "C₆H₆O₇": -1.85, "H₂O, on average": 0.02}, "the_ligands'_movable_protons_are_on": {"alcohol O, bound to the centre": 1, "carboxyl O (like atom 4)": 1}, "most_positive_proton": {"on": "O", "ωB97M-V_charge_e": 0.426, "B3LYP-D4_bond_length_Å": 0.969}, "ωB97M-V_levels_eV": {"highest filled": -9.896, "lowest empty": 0.473}, "ωB97M-V_dipole_D": 33.13, "ωB97M-V_SMD_solvation_energy_kJ_per_mol": -328.3, "B3LYP-D4_zero_point_energy_kJ_per_mol": 648.6, "symmetry_number": 0.5, "searched": {"relaxations by the learned potential": 308, "constitutions ranked by DFT": 32, "forms that DFT began to relax": 9}, "other_forms": [{"form": "[Ca(C₆H₆O₇)(H₂O)₆]", "spin": "singlet", "shape": "capped trigonal prismatic", "donors": {"carboxyl O (like atom 4) of C₆H₆O₇": 1, "H₂O": 6}, "the_ligands'_movable_protons_are_on": {"alcohol O": 1, "carboxyl O (like atom 4)": 1}, "free_energy_above_it_with_no_outer_waters_kJ_per_mol": {"ωB97M-V": 17.0, "PBE0-D3(BJ)": 9.3, "r²SCAN-D4": 10.0, "LC-ωPBE-D3(BJ)": 17.5}}, {"form": "[Ca(C₆H₆O₇)(H₂O)₆]", "spin": "singlet", "shape": "capped octahedral", "donors": {"carboxyl O (like atom 2) of C₆H₆O₇": 1, "H₂O": 6}, "the_ligands'_movable_protons_are_on": {"alcohol O": 1, "carboxyl O (like atom 4)": 1}, "free_energy_above_it_with_no_outer_waters_kJ_per_mol": {"ωB97M-V": 17.3, "PBE0-D3(BJ)": 13.9, "r²SCAN-D4": 12.2, "LC-ωPBE-D3(BJ)": 20.8}}], "B3LYP-D4_harmonic_wavenumbers_cm⁻¹": "49i 18 29 42 55 56 63 71 84 90 98 103 111 114 117 124 127 139 141 146 160 167 170 179 186 204 208 225 242 248 253 261 278 285 299 313 340 356 366 371 375 384 401 404 409 492 519 539 591 604 627 675 707 736 826 854 892 926 941 969 1082 1096 1099 1122 1226 1280 1304 1321 1348 1377 1385 1416 1437 1443 1528 1565 1570 1570 1576 1580 1600 1612 1731 2389 3049 3063 3122 3137 3582 3752 3770 3771 3771 3776 3820 3846 3851 3851 3859", "B3LYP-D4_atoms_Å": "Ca 0.000 0.000 0.000; O 0.115 -2.497 -0.347; C 0.583 -3.183 0.819; C 2.118 -3.161 0.777; C 2.833 -1.807 0.690; O 2.147 -0.737 0.666; O 4.084 -1.840 0.650; C 0.066 -4.643 0.731; C 0.692 -5.708 1.621; O 0.866 -5.433 2.895; O 0.986 -6.811 1.173; C 0.032 -2.461 2.084; O -0.520 -1.348 1.942; O 0.179 -3.050 3.197; H 2.443 -3.756 -0.092; H 2.516 -3.670 1.666; H 0.207 -4.975 -0.305; H -1.019 -4.651 0.938; O -2.317 -0.641 -0.421; O 1.871 1.693 -0.424; O -0.200 1.532 1.869; O -1.070 1.927 -1.132; O 0.503 -0.438 -2.350; H 0.425 -1.349 -2.674; H -0.587 2.768 -1.150; H -2.835 -1.144 0.225; H 2.151 1.857 -1.337; H -0.538 1.271 2.739; H -1.983 2.170 -0.910; H -0.804 -2.754 -0.527; H 2.475 0.996 -0.091; H -2.959 -0.096 -0.901; H 0.182 0.121 -3.073; H -0.292 2.495 1.826; H 0.595 -4.447 3.097", "forms_compared_with_outer_waters": {"about": "Each is from its own search, and as DFT left it. Their free energies are by ωB97M-V and the learned potential's vibrations, and are unsure by about 10 kJ/mol. ", "forms": [{"form": "[Ca(C₆H₆O₇)(H₂O)₅]", "spin": "singlet", "shape": "dodecahedral", "donors": {"alcohol OH of C₆H₆O₇": 1, "carboxyl O (like atom 4) of C₆H₆O₇": 1, "carboxyl O (like atom 2) of C₆H₆O₇": 1, "H₂O": 5}, "the_ligands'_movable_protons_are_on": {"alcohol O, bound to the centre": 1, "carboxyl O (like atom 4)": 1}, "free_energy_kJ_per_mol": 0}, {"form": "[Ca(C₆H₆O₇)(H₂O)₆]", "spin": "singlet", "shape": "capped octahedral", "donors": {"carboxyl O (like atom 4) of C₆H₆O₇": 1, "H₂O": 6}, "the_ligands'_movable_protons_are_on": {"alcohol O": 1, "carboxyl O (like atom 4)": 1}, "free_energy_kJ_per_mol": 9}, {"form": "[Ca(C₆H₆O₇)(H₂O)₇]", "spin": "singlet", "shape": "dodecahedral", "donors": {"carboxyl O (like atom 4) of C₆H₆O₇": 1, "H₂O": 7}, "the_ligands'_movable_protons_are_on": {"alcohol O": 1, "carboxyl O (like atom 2)": 1}, "free_energy_kJ_per_mol": 26}]}, "its_clusters_with_outer_waters": [{"hydrogen_bonds_given_to_the_outer_waters": 9, "hydrogen_bonds_taken_from_them": 9, "ωB97M-V_charge_on_them_e": -0.07, "B3LYP-D4_bonds_to_the_centre_Å": {"carboxyl O (like atom 4) of C₆H₆O₇": [2.382], "carboxyl O (like atom 2) of C₆H₆O₇": [2.449], "alcohol OH of C₆H₆O₇": [2.54], "H₂O": [2.452, 2.463, 2.478, 2.533, 2.604]}, "ωB97M-V_chemical_potential_less_that_with_no_outer_waters_kJ_per_mol": -16.0}], "the_first_cluster's_B3LYP-D4_atoms_Å": "Ca 0.000 0.000 0.000; O -0.030 -2.518 -0.328; C 0.282 -3.224 0.867; C 1.813 -3.331 0.947; C 2.564 -2.008 0.895; O 1.915 -0.935 1.064; O 3.811 -2.039 0.714; C -0.352 -4.641 0.778; C 0.136 -5.735 1.715; O 0.256 -5.457 2.999; O 0.366 -6.865 1.304; C -0.308 -2.445 2.078; O -0.859 -1.342 1.860; O -0.216 -2.984 3.221; H 2.164 -3.973 0.126; H 2.116 -3.824 1.884; H -0.188 -5.006 -0.243; H -1.441 -4.559 0.928; O -2.438 -0.011 -0.256; O 1.973 1.446 -0.660; O -0.133 1.605 1.863; O -0.788 2.169 -1.207; O 0.204 -0.537 -2.411; H 0.733 -1.316 -2.640; H -0.410 2.925 -0.704; H -2.928 -0.712 0.228; H 1.955 1.656 -1.611; H -0.898 1.485 2.467; H -1.749 2.289 -1.189; H -0.937 -2.770 -0.659; H 2.887 1.104 -0.474; H -2.666 -0.160 -1.197; H 0.569 0.217 -2.933; H -0.073 2.548 1.622; H 0.073 -4.462 3.178; O -2.476 -0.867 -2.921; H -2.792 -0.620 -3.802; H -1.499 -0.734 -2.923; O 4.488 0.560 -0.079; H 4.606 1.112 0.728; H 4.317 -0.354 0.254; O -2.113 -2.043 4.978; H -2.216 -1.110 4.706; H -1.347 -2.352 4.436; O -2.465 -3.145 -1.290; H -3.040 -2.866 -0.540; H -2.581 -2.439 -1.961; O 5.122 -4.429 0.523; H 4.648 -3.562 0.581; H 6.028 -4.198 0.273; O -3.758 -3.375 3.221; H -4.634 -3.516 3.610; H -3.241 -2.886 3.910; O 0.948 1.903 -3.305; H 0.189 2.210 -2.758; H 0.863 2.331 -4.170; O -2.114 0.425 3.435; H -1.719 -0.300 2.884; H -3.010 0.549 3.087; O 0.851 3.743 0.361; H 1.252 4.602 0.161; H 1.484 3.056 0.045; O 4.538 2.181 2.201; H 3.691 1.802 2.555; H 4.316 3.086 1.934; O -3.918 -2.098 0.836; H -4.866 -1.991 0.668; H -3.854 -2.541 1.724; O 2.306 0.882 3.061; H 1.454 1.305 2.821; H 2.340 0.152 2.401"}, {"species": "[Ca(C₆H₅O₇)(H₂O)₅]⁻", "spin": "singlet", "coordination_number": 8, "shape": "dodecahedral", "bonds_to_the_centre": [{"donor": "carboxyl O (like atom 2) of C₆H₅O₇", "B3LYP-D4_lengths_Å": [2.405], "ωB97M-V_bond_orders": [0.06]}, {"donor": "alcohol OH of C₆H₅O₇", "B3LYP-D4_lengths_Å": [2.419], "ωB97M-V_bond_orders": [0.05]}, {"donor": "carboxyl O (like atom 4) of C₆H₅O₇", "B3LYP-D4_lengths_Å": [2.422], "ωB97M-V_bond_orders": [0.06]}, {"donor": "H₂O", "B3LYP-D4_lengths_Å": [2.445, 2.462, 2.484, 2.493, 2.537], "ωB97M-V_bond_orders": [0.06, 0.06, 0.05, 0.06, 0.04]}], "ωB97M-V_charges_e": {"Ca": 1.75, "C₆H₅O₇": -2.78, "H₂O, on average": 0.01}, "the_ligands'_movable_protons_are_on": {"alcohol O, bound to the centre": 1}, "most_positive_proton": {"on": "O", "ωB97M-V_charge_e": 0.424, "B3LYP-D4_bond_length_Å": 0.97}, "ωB97M-V_levels_eV": {"highest filled": -9.429, "lowest empty": 0.553}, "ωB97M-V_dipole_D": 29.04, "ωB97M-V_SMD_solvation_energy_kJ_per_mol": -491.7, "B3LYP-D4_zero_point_energy_kJ_per_mol": 622.0, "symmetry_number": 0.5, "searched": {"relaxations by the learned potential": 308, "constitutions ranked by DFT": 32, "forms that DFT began to relax": 9}, "other_forms": [{"form": "[Ca(C₆H₅O₇)(H₂O)₄]⁻", "spin": "singlet", "shape": "capped octahedral", "donors": {"alcohol OH of C₆H₅O₇": 1, "carboxyl O (like atom 4) of C₆H₅O₇": 1, "carboxyl O (like atom 2) of C₆H₅O₇": 1, "H₂O": 4}, "the_ligands'_movable_protons_are_on": {"alcohol O, bound to the centre": 1}, "free_energy_above_it_with_no_outer_waters_kJ_per_mol": {"ωB97M-V": -2.2, "PBE0-D3(BJ)": -5.2, "r²SCAN-D4": -0.3, "LC-ωPBE-D3(BJ)": -7.6}}, {"form": "[Ca(C₆H₅O₇)(H₂O)₃]⁻", "spin": "singlet", "shape": "octahedral", "donors": {"alcohol OH of C₆H₅O₇": 1, "carboxyl O (like atom 4) of C₆H₅O₇": 1, "carboxyl O (like atom 2) of C₆H₅O₇": 1, "H₂O": 3}, "the_ligands'_movable_protons_are_on": {"alcohol O, bound to the centre": 1}, "free_energy_above_it_with_no_outer_waters_kJ_per_mol": {"ωB97M-V": 3.8, "PBE0-D3(BJ)": -4.5, "r²SCAN-D4": 7.9, "LC-ωPBE-D3(BJ)": -9.2}}], "B3LYP-D4_harmonic_wavenumbers_cm⁻¹": "27 38 45 48 57 70 78 79 89 92 98 108 119 127 134 138 141 148 158 177 181 190 207 218 222 230 236 246 254 270 274 286 300 305 318 346 377 383 390 396 408 410 418 497 526 555 583 610 618 622 676 710 748 834 840 897 911 918 948 953 1074 1086 1170 1190 1271 1299 1312 1380 1392 1406 1428 1434 1471 1544 1560 1573 1578 1589 1593 1602 1616 3050 3059 3118 3149 3179 3564 3615 3690 3771 3772 3821 3821 3828 3847 3850", "B3LYP-D4_atoms_Å": "Ca 0.000 0.000 0.000; O -1.880 0.705 -1.349; C -2.461 -0.377 -2.084; C -1.757 -0.445 -3.441; C -0.236 -0.643 -3.409; O 0.350 -0.717 -4.515; O 0.357 -0.721 -2.285; C -3.970 -0.096 -2.248; C -4.700 0.129 -0.914; O -5.849 -0.345 -0.765; O -4.090 0.825 -0.030; C -2.287 -1.732 -1.323; O -1.684 -1.705 -0.209; O -2.763 -2.756 -1.861; H -1.954 0.493 -3.986; H -2.189 -1.255 -4.048; H -4.452 -0.907 -2.805; H -4.081 0.830 -2.839; O 2.414 0.091 -0.772; O -1.734 0.569 1.698; O 1.216 0.587 2.058; O 0.845 -2.253 0.615; O 0.293 2.403 -0.345; H -2.603 0.999 -0.729; H 2.827 0.955 -0.924; H 2.081 -0.195 -1.649; H -2.630 0.592 1.307; H -1.672 1.371 2.238; H 0.808 0.425 2.923; H 2.141 0.317 2.163; H 1.173 -2.483 1.497; H -0.019 -2.698 0.528; H -0.450 2.926 -0.683; H 0.733 2.973 0.304", "forms_compared_with_outer_waters": {"about": "Each is from its own search, and as DFT left it. Their free energies are by ωB97M-V and the learned potential's vibrations, and are unsure by about 10 kJ/mol. ", "forms": [{"form": "[Ca(C₆H₅O₇)(H₂O)₅]⁻", "spin": "singlet", "shape": "square antiprismatic", "donors": {"alcohol OH of C₆H₅O₇": 1, "carboxyl O (like atom 4) of C₆H₅O₇": 1, "carboxyl O (like atom 2) of C₆H₅O₇": 1, "H₂O": 5}, "the_ligands'_movable_protons_are_on": {"alcohol O, bound to the centre": 1}, "free_energy_kJ_per_mol": 0}, {"form": "[Ca(C₆H₅O₇)(H₂O)₄]⁻", "spin": "singlet", "shape": "capped trigonal prismatic", "donors": {"alcohol OH of C₆H₅O₇": 1, "carboxyl O (like atom 4) of C₆H₅O₇": 1, "carboxyl O (like atom 2) of C₆H₅O₇": 1, "H₂O": 4}, "the_ligands'_movable_protons_are_on": {"alcohol O, bound to the centre": 1}, "free_energy_kJ_per_mol": 1}]}, "its_clusters_with_outer_waters": [{"hydrogen_bonds_given_to_the_outer_waters": 9, "hydrogen_bonds_taken_from_them": 10, "ωB97M-V_charge_on_them_e": -0.18, "B3LYP-D4_bonds_to_the_centre_Å": {"carboxyl O (like atom 2) of C₆H₅O₇": [2.415], "alcohol OH of C₆H₅O₇": [2.447], "carboxyl O (like atom 4) of C₆H₅O₇": [2.508], "H₂O": [2.43, 2.504, 2.51, 2.517, 2.606]}, "ωB97M-V_chemical_potential_less_that_with_no_outer_waters_kJ_per_mol": -28.2}], "the_first_cluster's_B3LYP-D4_atoms_Å": "Ca 0.000 0.000 0.000; O -1.375 0.828 -1.847; C -2.130 -0.213 -2.474; C -1.322 -0.708 -3.670; C 0.046 -1.286 -3.317; O 0.753 -1.727 -4.260; O 0.414 -1.307 -2.100; C -3.498 0.353 -2.913; C -4.284 1.028 -1.782; O -5.523 0.846 -1.718; O -3.631 1.766 -0.970; C -2.373 -1.376 -1.466; O -2.120 -1.128 -0.251; O -2.807 -2.467 -1.901; H -1.167 0.128 -4.370; H -1.884 -1.477 -4.218; H -4.106 -0.438 -3.369; H -3.316 1.123 -3.682; O 2.492 0.105 -0.281; O -1.909 1.147 1.353; O 0.797 0.372 2.359; O 0.369 -2.248 0.845; O 0.472 2.444 -0.271; H -2.054 1.403 -1.409; H 2.759 0.905 -0.793; H 2.806 -0.667 -0.808; H -2.657 1.176 0.728; H -1.820 2.068 1.690; H 0.138 -0.019 2.972; H 1.662 -0.062 2.531; H 1.266 -2.643 0.933; H -0.203 -2.954 0.474; H -0.335 2.971 -0.489; H 0.778 2.805 0.591; O 2.993 -3.174 0.990; H 3.092 -2.933 0.043; H 3.281 -2.373 1.478; O -6.790 2.147 0.318; H -6.296 1.691 -0.412; H -6.110 2.650 0.789; O -1.590 -0.567 3.459; H -1.889 0.069 2.764; H -1.960 -0.237 4.291; O -2.952 -2.579 1.885; H -2.720 -2.067 1.070; H -2.511 -2.067 2.591; O -0.191 -1.717 -6.807; H 0.546 -2.044 -7.344; H 0.154 -1.717 -5.876; O -1.509 -4.206 -0.051; H -1.994 -3.964 0.762; H -1.986 -3.697 -0.746; O -1.845 3.966 -0.570; H -1.864 4.045 0.408; H -2.555 3.326 -0.775; O 3.351 -0.641 2.168; H 4.133 -0.211 2.544; H 3.216 -0.239 1.273; O 2.861 -2.258 -1.636; H 3.381 -2.341 -2.448; H 1.934 -2.012 -1.918; O 2.762 2.423 -1.735; H 1.898 2.607 -1.292; H 3.367 3.104 -1.405; O 1.072 3.057 2.359; H 1.874 3.388 2.790; H 1.043 2.078 2.514; O -1.542 3.761 2.206; H -1.964 4.110 3.004; H -0.582 3.662 2.415"}], "run_times": ["a search by a learned potential (OrbMol-v2, with a cheap continuum), with single points and forces by B3LYP-D4 in C-PCM water in PySCF, 2 runs (40 to 41 atoms): 1,553 to 2,133 s each on 16 vCPUs (AMD EPYC, Intel Xeon).", "relaxation of the likeliest forms by B3LYP-D4 in C-PCM water, in PySCF, 2 runs (40 to 41 atoms): 1,770 to 2,972 s each on 16 vCPUs (AMD EPYC).", "a search by a learned potential (OrbMol-v2, with a cheap continuum), with single points by B3LYP-D4 in C-PCM water in PySCF (3 atoms): 18 s on 8 vCPUs (AMD EPYC).", "relaxation of the likeliest forms by B3LYP-D4 in C-PCM water, in PySCF (3 atoms): 17 s on 4 vCPUs (AMD EPYC).", "vibrations by B3LYP-D4 in C-PCM water, in PySCF (3 atoms): 5 s on 4 vCPUs (AMD EPYC).", "def2-TZVPD single points in PySCF, in four functionals in SMD water, and in ωB97M-V also in C-PCM and a vacuum (3 atoms): 11 s on 4 vCPUs (AMD EPYC).", "def2-TZVPD single points in PySCF, in four functionals in SMD water, and in ωB97M-V also in C-PCM and a vacuum, 5 runs (35 to 41 atoms): 1,020 to 1,591 s each on 16 vCPUs (AMD EPYC).", "vibrations by B3LYP-D4 in C-PCM water, in PySCF, 7 runs (31 to 38 atoms): 879 to 1,906 s each on 32 vCPUs (AMD EPYC, Intel Xeon).", "a search for forms with more bound waters by a learned potential (OrbMol-v2, with a cheap continuum), with single points by B3LYP-D4 in C-PCM water in PySCF (41 atoms): 132 s on 16 vCPUs (Intel Xeon).", "a search of outer waters by a learned potential (OrbMol-v2, with a cheap continuum), 5 runs (67 to 77 atoms): 1,457 to 3,002 s each on 32 vCPUs (AMD EPYC).", "relaxation with outer waters by B3LYP-D4 in C-PCM water, in PySCF, 5 runs (67 to 77 atoms): 1,086 to 1,693 s each on 32 vCPUs (AMD EPYC).", "def2-TZVPD single points in PySCF, in three functionals in SMD water, 5 runs (67 to 77 atoms): 1,275 to 1,689 s each on 60 vCPUs (Intel Xeon).", "vibrations with outer waters by B3LYP-D4 in C-PCM water, in PySCF, 10 runs (70 to 71 atoms): 3,106 to 8,256 s each on 32 vCPUs (AMD EPYC, Intel Xeon).", "def2-TZVPD single points in PySCF, in four functionals in SMD water, and in ωB97M-V also in C-PCM and a vacuum, 3 runs (28 to 34 atoms): 820 to 1,942 s each on 8 vCPUs (AMD EPYC, Intel Xeon).", "vibrations by B3LYP-D4 in C-PCM water, in PySCF (28 atoms): 2,109 s on 16 vCPUs (Intel Xeon)."]}